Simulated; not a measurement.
{"formula": "RbYbS2", "space_group": "R-3m", "property": "electric field gradients and quadrupole couplings", "method": {"name": "r²SCAN+rVV10", "program": "dft", "known_error": "In our tests on 74 crystals, none a known magnet or with a U, 83 quadrupole couplings lay typically 10% from the measured ones, but small ones can be far off, and in four salts with nearly degenerate d orbitals Fe's Mössbauer splittings were mostly 1.6 to 3 times too large."}, "notes": ["The gradients are for atoms at rest. Vzz is the tensor's principal value of largest size. A coupling is the size of eQVzz/h, for the isotope's tabulated quadrupole moment Q (Stone, IAEA, INDC(NDS)-0833, 2021).", "Spin–orbit coupling is left out, which can move the gradients at and beside Yb. In our tests it moved some heavy elements' by next to nothing, and Bi's in Bi₂Se₃ by over half.", "The gradients are those of the magnetic state, whose order, uneven filling of the orbitals or slight distortion can give a site a gradient or an asymmetry that the structure's symmetry forbids. Where it makes a site's atoms differ, the largest is given. An NQR line leaves out the hyperfine field of that order, which would split it.", "The remaining notes are on the crystal's structure and ground state.", "r²SCAN binds trivalent Yb too weakly, by about 0.6 eV for each Yb atom beyond its usual error, and divalent YbCl₂ by 0.4, in our tests against measurement. It also puts Yb's filled 4f levels too high, which narrows the gap of a compound of divalent Yb or closes it.", "r²SCAN+rVV10 can give a metal moments that are too large, or that the real one lacks, and can choose the wrong order."], "caution": "Some of these results are doubtful; see the notes after them.", "values": {"sites": {"Rb": {"Vzz_1e21_V_per_m2": -7.3, "asymmetry": 0.0, "Vzz_axis": "along c", "isotope": "87Rb", "quadrupole_coupling_size_MHz": 23.6, "highest_NQR_line_MHz": 11.8}, "Yb": {"Vzz_1e21_V_per_m2": null}, "S": {"Vzz_1e21_V_per_m2": 1.64, "asymmetry": 0.06, "isotope": "33S", "quadrupole_coupling_size_MHz": 2.75, "highest_NQR_line_MHz": 1.38}}}, "structure": {"cell": {"a": 4.018, "c": 22.567}, "sites": [["Rb", "3a", 0, 0, 0], ["Yb", "3b", 0, 0, 0.5], ["S", "6c", 0, 0, 0.2298]], "relaxed_in": "r²SCAN+rVV10", "starting_structure": "a measured one from the Crystallography Open Database"}, "ground_state": {"method": "r²SCAN+rVV10", "program": "dft", "energy_above_hull_meV_per_atom": 1, "magnetic_order": "antiferromagnetic"}, "notes_on_the_results": {"notes": ["In 10²¹ V/m², Vzz comes out as +2.47 (asymmetry 0.13) at Yb. That isn't given as a value, since the f shell may be partly filled, and this calculation can't be relied on for which of its orbitals are filled.", "At S, a coarser mesh of k-points may change the gradient by up to a quarter, or by 0.04 × 10²¹ V/m² where it is small.", "The remaining notes are on the crystal's structure and ground state.", "With an open 4f shell on Yb, the crystal may really have a gap: in our tests r²SCAN left none in NaYbS₂, to which HSE06 gave 2.2 eV."]}, "run_times": {"this_property": ["r²SCAN+rVV10 single point with electric field gradients, 2 runs (16 atoms, spin-polarised): 93 s (210 k-points) and 2.2 min (432 k-points) on 16 vCPUs (AMD EPYC)."]}}